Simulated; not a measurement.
{"material": "amorphous C₆₂Si₃₈ at 2.324 g/cm³", "nominal_atomic_percent": {"C": 62.0, "Si": 38.0}, "how_its_cells_were_made": "Learned potentials (NEPs) cooled 6 melts of about 100 atoms (starting temperature 3500 to 4100 K) at 8.1 to 36 K/ps, at the stated density. Of several coolings of each, the amorphous one of lowest energy was annealed by the learned potential PET-MAD. The amorphous ones were 2 from NEP89 and 3 from the NEP fitted to PBEsol. VASP, in r²SCAN+rVV10 without spin, then relaxed each glass's atoms at 0 K. Springs hindered gas molecules from forming while it was hot. The density is an input. So fast a quench leaves far more dangling bonds than a real film has, and the composition may really crystallise or unmix.", "remarks": ["Some of these results are doubtful; see the notes after them."], "cell": "Number 2 of 5. One cell's values scatter about the glass's.", "atoms_in_the_cell": {"C": 62, "Si": 38}, "structure": {"method": "A learned potential's quench, last relaxed in r²SCAN+rVV10 by our DFT code.", "cubic_cell_side_angstrom": 10.899, "positions_angstrom": {"C": [[4.25, 0.45, 10.17], [7.68, 3.16, 5.32], [7.97, 1.07, 3.36], [1.81, 6.3, 6.64], [2.31, 2.69, 0.1], [1.75, 4.9, 1.17], [2.12, 6.34, 1.21], [1.43, 0.3, 4.81], [6.77, 2.05, 5.36], [8.95, 2.05, 3.46], [0.7, 1.37, 4.37], [10.76, 10.19, 7.98], [9.77, 8.68, 5.54], [7.44, 4.58, 10.16], [10.78, 0.37, 1.61], [0.57, 10.04, 6.73], [6.96, 1.1, 4.32], [3.87, 9.88, 5.78], [8.58, 8.91, 2.05], [2.2, 3.06, 6.31], [0.86, 8.78, 1.39], [0.71, 7.64, 9.35], [0.61, 4.33, 1.87], [4.7, 6.0, 10.24], [0.59, 2.94, 1.8], [8.78, 3.05, 4.42], [1.38, 2.11, 0.95], [8.34, 5.96, 2.72], [10.36, 0.57, 8.41], [10.87, 6.83, 3.63], [4.49, 5.89, 8.78], [4.22, 2.6, 3.81], [2.59, 4.05, 0.38], [9.24, 3.64, 7.59], [5.54, 4.38, 1.58], [6.31, 9.96, 1.07], [5.03, 6.79, 7.94], [5.66, 6.84, 4.94], [6.05, 10.85, 4.1], [6.65, 9.07, 6.98], [7.13, 7.79, 9.68], [0.14, 8.8, 5.95], [1.09, 0.68, 1.02], [5.65, 1.61, 6.36], [3.42, 9.42, 6.91], [9.27, 9.67, 10.4], [10.32, 2.86, 7.29], [8.68, 8.36, 4.91], [5.03, 7.28, 2.13], [3.01, 9.0, 8.09], [6.93, 1.83, 0.05], [1.36, 0.16, 6.28], [4.04, 4.54, 8.19], [4.4, 3.32, 9.12], [7.66, 6.28, 6.79], [0.05, 1.76, 7.9], [4.87, 4.25, 6.8], [3.55, 10.32, 2.6], [3.39, 8.74, 0.2], [7.88, 1.72, 9.92], [9.86, 4.1, 4.69], [2.53, 7.86, 4.02]], "Si": [[4.76, 9.09, 1.68], [4.51, 4.2, 3.12], [9.0, 0.37, 9.58], [10.12, 9.62, 1.24], [6.63, 6.11, 1.87], [2.51, 4.72, 7.07], [5.72, 5.9, 6.49], [1.87, 7.53, 7.99], [10.15, 8.7, 8.96], [7.09, 7.75, 5.67], [9.09, 7.56, 3.24], [7.35, 10.28, 2.67], [0.37, 2.94, 5.55], [2.26, 10.07, 1.18], [4.37, 4.32, 10.85], [5.79, 2.88, 7.84], [5.67, 10.49, 5.94], [4.28, 6.79, 3.79], [3.84, 6.93, 0.7], [7.69, 8.92, 0.24], [4.7, 0.95, 2.96], [6.65, 6.2, 10.45], [2.78, 9.77, 4.21], [10.6, 1.72, 2.81], [10.11, 5.19, 3.13], [8.57, 4.67, 6.18], [6.84, 3.56, 0.59], [4.1, 2.79, 5.65], [5.72, 8.42, 8.51], [8.14, 7.71, 8.07], [1.49, 7.73, 0.03], [5.54, 0.7, 0.6], [3.28, 1.85, 9.56], [1.36, 7.44, 2.59], [7.99, 3.36, 8.94], [1.86, 1.59, 7.49], [4.03, 9.64, 9.59], [1.11, 7.27, 5.18]]}}, "density": {"method": "It's an input.", "g_per_cm3": 2.32}, "pressure": {"method": "The static pressure at that density, in r²SCAN+rVV10 by our DFT code.", "known_error": "It was within 1.5 GPa of VASP's in 19 films. It depends on the quench, and isn't a prediction of a deposited film's stress.", "gpa": -5.6}, "thermal_conductivity": {"method": "Calculated by the harmonic theory of Allen and Feldman, in r²SCAN+rVV10 without spin, by our plane-wave PAW DFT code. That relaxed the cell's atoms again at its volume, to 0.003 eV/Å, and found its force constants by perturbation theory, at 500 eV and the k-point (¼, ¼, ¼). They were interpolated to 4×4×4 wavevectors. The long-ranged forces of the Born charges are left out in this cell, where the filled and empty levels at that k-point, which may be a defect's, lie within 0.5 eV, and the levels there are smeared by 0.05 eV. A mode's diffusivity sums its couplings to the others by the heat flux, and we gave that sum's delta function a Gaussian's standard deviation of 1.7 meV, which is four spacings of the lower half of the modes. The modes have Bose–Einstein statistics, and the structure is frozen at every temperature. Anharmonicity, the long free paths of sound waves, any electrons' heat and a film's interfaces are left out.", "known_error": "It failed its check, and can read far too low. For 17 films of silicon nitride, silicon and carbon at room temperature, it gave a median 0.7 of the measured value, and 0.4 to 1.0 for eight in ten. It told them apart no better than one constant does. Hydrogenated silicon came out at a third of the measured value, and a bulk diamond-like carbon at under a tenth. Three carbon films read 0.8 to 1.5 at room temperature, and 0.4 to 0.9 at 100 K.", "cautions": ["Some of these results are doubtful; see the notes after them."], "at_300_k_w_per_m_k": 1.08, "along_x_y_and_z_at_300_k_w_per_m_k": [0.977, 1.17, 1.1], "by_temperature_w_per_m_k": {"100 K": 0.459, "150 K": 0.713, "200 K": 0.887, "250 K": 1.0, "300 K": 1.08, "400 K": 1.18, "500 K": 1.23, "600 K": 1.26}, "notes_on_the_results": {"cautions": ["In this cell, halving or doubling the Gaussian changes the value at 100 K by 17%."]}}, "notes_on_the_results": {"remarks": ["1 of the 6 melts ended with crystallites or stacked layers, and is left out."]}, "run_times": ["r²SCAN+rVV10 relaxation, perturbation theory and Allen–Feldman sums in our DFT code (100 atoms): 393 s on 16 vCPUs (AMD EPYC)."]}